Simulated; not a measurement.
{"formula": "Ba6SrZr(BO3)6", "space_group": "R-3", "property": "lattice thermal conductivity", "of": {"temperature_K": 300}, "method": {"name": "the phonons' Boltzmann equation with three-phonon, four-phonon and isotope scattering, and wave-like tunnelling between branches, on forces from r²SCAN", "program": "The DFT code, phono3py 4.13 and FourPhonon 1.3, with our own scripts for the force constants", "known_error": "In our test of r²SCAN near 300 K on 44 crystals that are bonded in three dimensions, it lay typically 13% above single crystals' measured values and 50% above polycrystals', and one in ten was off by a factor of 2."}, "notes": ["Ba and Sr are ordered here on sites with like surroundings, over which a real sample may mix them at random. The conductivity is the ordered model's. Scattering by disorder is left out, so the disordered alloy's may be several times lower, above all where it mixes unlike masses.", "The conductivity is a mean over directions, for the perfect lattice as it is at 0 K, whether or not that survives to this temperature.", "The force constants were fitted to the forces in 48 randomly displaced supercells, with Born charges found by perturbation theory with r²SCAN.", "The strongest bonds set the cubic forces' share, which says little of a loosely held atom.", "The carriers' medians are weighted by the heat that each mode carries, and that of the free path needn't be the product of the other two. These medians follow whichever modes still carry the heat, so more scattering can raise them.", "Branches are counted from the lowest at each wavevector.", "The phonons' mesh has 135 wavevectors, and a listed mode's share of the heat is that of all its equivalent wavevectors together. The modes nearest Γ also stand for the longer waves that the mesh misses, so their shares, and those of the lowest frequencies, depend on the mesh.", "Tunnelling between branches is in the conductivity, and is left out of the shares of the heat and of the medians.", "The grains' walls are taken to scatter every phonon. The values by axis within one grain have the bulk crystal's tunnelling.", "Wavevectors q are in the reciprocal axes of the conventional cell.", "The remaining notes are on the crystal's structure and ground state.", "The gap in r²SCAN is typically 20 to 30% too narrow, by our tests."], "structure": {"cell": {"a": 12.982, "c": 9.627}, "sites": [["Ba", "18f", 0.0371, 0.4678, 0.3092], ["Sr", "3a", 0, 0, 0], ["Zr", "3b", 0, 0, 0.5], ["B", "18f", 0.0596, 0.1925, 0.2433], ["O", "18f", 0.0092, 0.2575, 0.1995], ["O", "18f", 0.0377, 0.8692, 0.1605], ["O", "18f", 0.0423, 0.1517, 0.3822]], "relaxed_in": "r²SCAN", "starting_structure": "a calculated one from the Materials Cloud three-dimensional crystals database, as copied in the data set Massive Atomic Diversity"}, "values": {"conductivity_W_per_m_K": 1.5, "conductivity_by_axis_W_per_m_K": {"a": 1.4, "b": 1.4, "c": 1.6}, "isotopically_pure_conductivity_W_per_m_K": 1.5, "conductivity_in_100_nm_grains_W_per_m_K": 1.2, "conductivity_by_axis_within_one_100_nm_grain_W_per_m_K": {"a": 1.1, "b": 1.1, "c": 1.3}, "frequency_below_which_heat_is_carried_in_100_nm_grains_cm-1": {"50%": 43, "90%": 147}, "percent_of_heat_by_the_lowest_three_branches_in_100_nm_grains": 75, "lattice_thermal_diffusivity_mm2_per_s": 0.74, "isochoric_heat_capacity_MJ_per_m3_K": 1.97, "heat_carriers": {"median_free_path_nm": 24, "median_speed_km_per_s": 2.3, "median_lifetime_ps": 8.5, "percent_of_heat_capacity_that_carries_half_the_heat": 0.46}, "frequency_below_which_heat_is_carried_cm-1": {"50%": 40, "90%": 115}, "percent_of_heat_by_frequency_cm-1": {"0 to 25": 13, "25 to 50": 60, "50 to 75": 10, "75 to 100": 5, "100 to 125": 3, "125 to 150": 2, "150 to 175": 1, "175 to 200": 1, "200 to 225": 1, "over 225": 5}, "percent_of_heat_by_branch": {"1": 32, "2": 31, "3": 18, "4": 1, "5": 1, "6": 0, "7 to 96": 17}, "modes_that_carry_the_most_heat": [{"branch": 3, "at": "q = (1/3, 0, 0)", "equivalent_wavevectors": 6, "frequency_cm-1": 44, "speed_km_per_s": 3.8, "lifetime_ps": 8.4, "percent_of_heat": 8.4}, {"branch": 2, "at": "q = (1/3, 0, 0)", "equivalent_wavevectors": 6, "frequency_cm-1": 28, "speed_km_per_s": 2.7, "lifetime_ps": 15, "percent_of_heat": 7.8}, {"branch": 1, "at": "q = (1/3, 0, 0)", "equivalent_wavevectors": 6, "frequency_cm-1": 24, "speed_km_per_s": 2.3, "lifetime_ps": 18, "percent_of_heat": 6.9}, {"branch": 2, "at": "q = (0, 1/3, 1/5)", "equivalent_wavevectors": 6, "frequency_cm-1": 31, "speed_km_per_s": 2.4, "lifetime_ps": 21, "percent_of_heat": 6.4}, {"branch": 1, "at": "q = (0, 1/3, 1/5)", "equivalent_wavevectors": 6, "frequency_cm-1": 29, "speed_km_per_s": 2.3, "lifetime_ps": 22, "percent_of_heat": 6.2}, {"branch": 3, "at": "q = (0, 0, 1/5)", "equivalent_wavevectors": 2, "frequency_cm-1": 37, "speed_km_per_s": 4.9, "lifetime_ps": 14, "percent_of_heat": 5.2}, {"branch": 1, "at": "q = (1/3, 0, 1/5)", "equivalent_wavevectors": 6, "frequency_cm-1": 31, "speed_km_per_s": 2.3, "lifetime_ps": 16, "percent_of_heat": 4.6}, {"branch": 2, "at": "q = (0, 0, 1/5)", "equivalent_wavevectors": 2, "frequency_cm-1": 19, "speed_km_per_s": 2.6, "lifetime_ps": 28, "percent_of_heat": 3.1}], "heat_capacity_weighted_anharmonic_linewidth_percent_of_frequency": 3.0, "cubic_forces_at_classical_thermal_displacements_percent_of_harmonic": 14, "four_phonon_percent_of_heat_carrying_phonons_scattering": 9, "tunnelling_percent_of_conductivity": 22}, "ground_state": {"method": "r²SCAN", "program": "dft", "energy_above_hull_meV_per_atom": 0, "magnetic_order": "none"}, "notes_on_the_results": {"notes": ["The conductivity would be 8% higher without four-phonon scattering, and unchanged in the relaxation-time approximation.", "Our own correction for the longest sound waves, which phono3py's mesh samples poorly, gives 17% of the conductivity.", "Tunnelling isn't calculated again for the mean values without four-phonon scattering, with one isotope of each element and in grains, but is held at 0.31 W/(m K).", "By the fitted force constants, the lowest optical mode at Γ is 68 cm⁻¹, moving the atoms mostly perpendicular to c, with 93% of its kinetic energy on Ba; and the lowest mode of the waves that double the cell, at q = (1/2, 0, 1/2), is 45 cm⁻¹, with 75% of its kinetic energy on Ba and 14% on O.", "A separate calculation of its harmonic spectrum, by frozen waves, found no imaginary mode at its own wavevectors."]}, "run_times": {"this_property": ["Drawing of randomly displaced supercells: 4 s on 4 vCPUs (AMD EPYC).", "r²SCAN single point, 52 runs: from 9 s (128 atoms, 2 k-points) to 69 s (160 atoms, 2×2×2 k-mesh) on 16 vCPUs (AMD EPYC), summing to 19 min.", "r²SCAN DFPT permittivity and Born charges with their ground state (32 atoms, 3×3×3 k-mesh, further k-points of its own for the field's response): 21 s on 16 vCPUs (AMD EPYC).", "phono3py and FourPhonon, phonon Boltzmann transport with three-phonon scattering and randomly sampled four-phonon processes, after a fit of force constants to given forces (32 atoms, 135 three-phonon q-points): 5.9 min on 16 vCPUs (AMD EPYC).", "Together these used 6.8 vCPU-hours."]}}